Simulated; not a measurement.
{"formula": "LaFeAl11", "space_group": "C2/m", "property": "orbital make-up of the electronic states", "method": {"name": "r²SCAN, with Löwdin's projections of the states", "program": "our DFT code", "known_error": "In our tests on 61 crystals, our DFT code and VASP agreed within 0.05 eV on a centre and 1 point on a share nine times in ten, but another choice of orbitals often changes a share by 10 to 60% of itself, and typically moves a centre by 0.1 eV, or by 0.3 for an early metal's d and 0.7 for a metal's p."}, "notes": ["Our DFT code projects the states on free atoms' orbitals, made orthogonal by Löwdin's method, and our own script averages over energy, so counts and shares are approximate.", "A shell's centre is the mean energy of the middle 80% of its filled states, over all its element's atoms, and its marks are the means around their 10% and 90% points. Its count includes its share of the bonds, so a formally empty shell has one too.", "Energies are from the Fermi level, and states are counted down to −12 eV, or −17 for La 5d and Al 3p. A shell may have gaps between its marks, so its centre is a mean and needn't be a level. Weight in a distant band can pull a mark far out, and the centre too.", "Densities of states are of both spins, and are converged to about 5%, except beside narrow peaks and in dips. Those at the Fermi level are averaged over about 0.1 eV, so beside a steep edge they take in its tail.", "The rest of the states lies in shells that aren't named, such as most elements' outer s, or in no orbital, as between the atoms. Most metals' empty p shells aren't projected on, so their neighbours' counts and shares take in part of that weight.", "The d shell of La is wide enough to take in part of the neighbours' states, so its weight in the filled states and at the Fermi level can be too high.", "The f shell of La is empty in the free atom, so its count is mixed in from other states, and its weight in the filled states and at the Fermi level depends much on the projection.", "The remaining notes are on the crystal's structure and ground state.", "r²SCAN puts the magnetic metals Cr, Fe and Co too low in energy beside many of their compounds, so one that has been made can seem unstable, most of all where that element is among its competing phases.", "r²SCAN can give a metal moments that are too large, or that the real one lacks, and can choose the wrong order."], "structure": {"cell": {"a": 5.175, "b": 12.661, "c": 7.156, "beta": 110.07}, "sites": [["La", "2a", 0, 0, 0], ["Fe", "2d", 0, 0.5, 0.5], ["Al", "2c", 0, 0, 0.5], ["Al", "4e", 0.25, 0.25, 0], ["Al", "8j", 0.1089, 0.3905, 0.2345], ["Al", "8j", 0.1909, 0.1737, 0.3615]], "relaxed_in": "r²SCAN", "starting_structure": "a calculated one from the Alexandria database"}, "values": {"filled_shells": {"La 5d": {"electrons_per_atom": 2.5, "centre_eV": -2.71, "lower_mark_eV": -6.5, "upper_mark_eV": -0.5}, "La 4f": {"electrons_per_atom": 0.2, "centre_eV": -1.29, "lower_mark_eV": -4.1, "upper_mark_eV": -0.2}, "Fe 3d": {"electrons_per_atom": 7.0, "centre_eV": -2.21, "lower_mark_eV": -4.0, "upper_mark_eV": -0.6}, "Al 3p": {"electrons_per_atom": 2.1, "centre_eV": -4.17, "lower_mark_eV": -8.5, "upper_mark_eV": -0.9}}, "states_at_the_fermi_level_per_eV_per_atom": 0.4, "mean_states_per_eV_per_atom_in_ranges_from_the_fermi_level": {"−1.5 to 0 eV": 0.44, "−0.3 to 0 eV": 0.39, "0 to 0.3 eV": 0.42, "0 to 1.5 eV": 0.49}, "shares_at_the_fermi_level_percent": {"Al 3p": 45, "Fe 3d": 18, "La 5d": 11, "La 4f": 3, "the rest": 24}, "states_at_the_fermi_level_per_eV_per_atom_of_its_element": {"La 5d": 0.55, "La 4f": 0.14, "Fe 3d": 0.94, "Al 3p": 0.21}}, "ground_state": {"method": "r²SCAN", "program": "our DFT code", "energy_above_hull_meV_per_atom": 31, "magnetic_order": "antiferromagnetic"}, "notes_on_the_results": {"notes": ["Within 1.5 eV of the Fermi level the density of states, per eV and atom and averaged over about 0.1 eV, is highest (0.55) at +1.25 eV. Within 1.5 eV of the Fermi level it is lowest (0.39) at −0.25 eV."]}, "run_times": {"this_property": ["Our DFT code, r²SCAN single point with density of states (26 atoms, 112 k-points, 637-point k-mesh for the density of states, spin-polarised): 76 s on 16 vCPUs (AMD EPYC)."]}}